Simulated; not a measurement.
{"formula": "MnPtAl", "space_group": "P6_3/mmc", "property": "surface energy and work function", "of": {"face": "(1 0 -1 0)", "terminations": ["PtAl, with PtAl at 1.25 Å beneath it as cut", "2 Mn, with PtAl at 1.25 Å beneath it as cut"]}, "method": {"name": "r²SCAN on a slab", "program": "dft", "known_error": "In our r²SCAN tests on four faces of Fe and Ni, work functions were 0.25 to 1.0 eV too low, and Fe's mean surface energy matched measurement; other magnets' are untested."}, "notes": ["The slab was started in the crystal's magnetic order, and no other was tried at the face.", "The surface stress is rough: in our test on one face of a metal, it went from 0.8 to 1.9 N/m with the mesh and the thickness.", "The moments are sizes, for each element's outermost atoms, however deep those lie. Each is within a sphere whose radius is about 0.4 of its atom's shortest bond, so a change in that bond at the face changes the value by that alone.", "The cut breaks 25.2 Mn–Al (2.85 Å), 25.2 Mn–Pt (2.85 Å) and 8.4 Pt–Al (2.50 Å) bonds per nm², for the two new faces together.", "The slab's two sides differ, so its energy and stress are their means, and any pair of numbers is in the order of the terminations.", "The slab is bare and stoichiometric. A learned potential (PET-OMat) chose its cut and starting positions, from which r²SCAN relaxed it, with its middle held. A reconstruction may have been missed, and no other thickness was tried.", "The values leave out spin–orbit coupling.", "The remaining notes are on the crystal's structure and ground state.", "r²SCAN can give a metal moments that are too large, or that the real one lacks, and can choose the wrong order.", "r²SCAN's large moments on Mn made several metals' volumes over 5% too large in our tests."], "values": {"mean_surface_energy_J_per_m2": 1.83, "work_function_eV": [4.39, 3.83], "mean_tensile_surface_stress_averaged_over_directions_N_per_m": 1.7, "outer_atoms_move_out_from_slab_middle_A": [{"Pt": -0.33, "Al": -0.2}, {"Mn": -0.19}], "moment_within_spheres_of_topmost_atoms_μB": [{"Mn": 3.88}, {"Mn": 4.11}], "their_moment_within_spheres_in_the_crystal_μB": [{"Mn": 3.96}, {"Mn": 3.96}]}, "structure": {"cell": {"a": 4.328, "c": 5.506}, "sites": [["Mn", "2a", 0, 0, 0], ["Pt", "2c", "1/3", "2/3", 0.25], ["Al", "2d", "1/3", "2/3", 0.75]], "relaxed_in": "r²SCAN", "starting_structure": "a calculated one from the Materials Project", "slab": {"atoms": 18, "thickness_A": 11.2, "surface_cell": {"a": 4.33, "b": 5.51, "gamma": 90.0}}}, "ground_state": {"method": "r²SCAN", "program": "dft", "energy_above_hull_meV_per_atom": 0, "magnetic_order": "ferromagnetic"}, "run_times": {"this_property": ["The learned potential PET-OMat, first guess at the structure, which DFT may not use (6 atoms): 10 s on 4 vCPUs (AMD EPYC).", "The learned potential PET-OMat, screening and relaxations of candidate slabs, 3 runs (at most 96 atoms): from 38 s (1 face) to 3.2 min (13 faces) on 16 vCPUs, summing to 4.6 min.", "r²SCAN relaxation in a fixed cell, 5 runs (spin-polarised, cell with vacuum): from 17 s (12 atoms, 81 k-points, 4 steps) to 2.0 min (48 atoms, 27 k-points, 6 steps) on 16 vCPUs (AMD EPYC), summing to 5.7 min.", "r²SCAN single point, 7 runs (spin-polarised): from 17 s (12 atoms, 169 k-points, cell with vacuum) to 2.8 min (24 atoms, 104 k-points, cell with vacuum) on 16 vCPUs (AMD EPYC), summing to 9.1 min.", "r²SCAN single point, 3 runs (6 atoms, spin-polarised): from 23 s (2,028 k-points) to 2.2 min (2,184 k-points) on 4 vCPUs (AMD EPYC), summing to 3.9 min.", "Together these used 5.5 vCPU-hours.", "These runs were for 5 cuts of its faces together."]}}